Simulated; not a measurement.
{"formula": "La6AgIn2", "space_group": "P-62m", "property": "Bader charges", "method": {"name": "r²SCAN, with Bader's analysis of the density", "program": "our DFT code", "known_error": "In our tests on over 100 crystals, our DFT code's and VASP's mean charges of an element differed by 0.01 e in the median, and by about 0.3 e at most, in perchlorates, where our DFT code's match a calculation with all the electrons."}, "notes": ["Sites are numbered by element in the order of the structure's list, and are given only where an element's atoms differ by 0.05 e or more.", "A Bader charge is not an oxidation state: in a salt it's usually smaller, and in an alloy it also counts how the atoms share the space.", "Our own script averages the atoms' charges, and gives any maximum of the density on a bond between two like atoms of a non-metal or metalloid to those atoms.", "Electrons between the atoms, as in an electride, count as an atom's unless the density has a maximum there.", "The remaining notes are on the crystal's structure and ground state.", "r²SCAN can give a metal moments that are too large, or that the real one lacks, and can choose the wrong order."], "caution": "The crystal's structure or ground state is in some doubt; see the notes after the results.", "structure": {"cell": {"a": 9.307, "c": 3.934}, "sites": [["La", "3f", 0.4006, 0, 0], ["La", "3g", 0.7368, 0, 0.5], ["Ag", "1a", 0, 0, 0], ["In", "2d", "1/3", "2/3", 0.5]], "relaxed_in": "r²SCAN", "starting_structure": "a calculated one from the Alexandria database"}, "values": {"mean_charges_e": {"La": 0.79, "Ag": -1.63, "In": -1.55}, "charges_of_unlike_sites_e": {"La1": 0.81, "La2": 0.77}, "mean_basin_volumes_Å3": {"La": 30.6, "Ag": 32.9, "In": 39.2}}, "ground_state": {"method": "r²SCAN", "program": "our DFT code", "energy_above_hull_meV_per_atom": 42, "magnetic_order": "ferrimagnetic", "kind_of_order_is_decided_in_this_method": false}, "notes_on_the_results": {"notes": ["The remaining notes are on the crystal's structure and ground state.", "The magnetic order is undecided, since a rougher run with opposed spins, which are slight within the atomic spheres, ended near or below parallel spins and wasn't followed up.", "In its magnetic order, a distortion shifts atoms by up to 0.03 Å, which is averaged out in the structure that is given."]}, "run_times": {"this_property": ["Our DFT code, r²SCAN single point with Bader charges, 2 runs (9 atoms, 432 k-points, spin-polarised): 1.9 to 5.1 min each on 16 vCPUs (AMD EPYC)."]}}